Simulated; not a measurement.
{"formula": "Ge(SeO3)2", "space_group": "P2_1/c", "property": "surface energy and band edges", "of": {"face": "(0 0 1)", "termination": "O, with Se at 0.28 Å beneath it as cut"}, "method": {"name": "r²SCAN on a slab, with HSE06 for the band edges that are marked so", "program": "dft", "known_error": "In our tests on ten faces, ionisation energies were on average 0.4 eV off in HSE06 and 0.8 in r²SCAN, and up to 1.1 and 1.7 too low (MgO), and seven faces' affinities 0.3 and 0.4 eV off on average, and up to 0.9 and 1.2; the surface energy is untested."}, "notes": ["The band edges are the crystal's own, and leave out the face's states in the gap.", "The cut parts a slightly buckled plane of atoms, and a face that ends in the whole plane can have very different values.", "The cut breaks 5.7 Se–O (1.72 Å) bonds per nm², for the two new faces together.", "The slab is bare and stoichiometric. A learned potential (PET-OMat) chose its cut and starting positions, from which r²SCAN relaxed it, with its middle held. A reconstruction may have been missed.", "The remaining notes are on the crystal's structure and ground state.", "The gap in r²SCAN is typically 20 to 30% too narrow, by our tests."], "caution": "Some of these results are doubtful; see the notes after them.", "structure": {"cell": {"a": 5.067, "b": 6.879, "c": 8.83, "beta": 124.1}, "sites": [["Ge", "2a", 0, 0, 0], ["Se", "4e", 0.3106, 0.1727, 0.7964], ["O", "4e", 0.1951, 0.0891, 0.242], ["O", "4e", 0.2882, 0.7128, 0.5872], ["O", "4e", 0.2839, 0.1604, 0.9828]], "relaxed_in": "r²SCAN", "starting_structure": "a calculated one from the Materials Project", "slab": {"atoms": 54, "thickness_A": 21.9, "surface_cell": {"a": 5.07, "b": 6.88, "gamma": 90.0}}}, "values": {"surface_energy_J_per_m2": 0.67, "ionisation_energy_eV": 7.38, "electron_affinity_eV": 2.64, "ionisation_energy_hse06_eV": 8.08, "electron_affinity_hse06_eV": 2.25, "gap_at_face_eV": 4.45, "empty_surface_states_below_conduction_bottom_eV": 0.29, "tensile_surface_stress_averaged_over_directions_N_per_m": 1.4, "outer_atoms_move_out_from_slab_middle_A": {"O": -0.1}}, "ground_state": {"method": "r²SCAN", "program": "dft", "energy_above_hull_meV_per_atom": 0, "magnetic_order": "none"}, "notes_on_the_results": {"notes": ["Relaxing forms new Se–O bonds of 1.74 Å in place of severed ones.", "It moves O atoms by up to 1.1 Å, so the values are of a face that has rearranged, and may no longer end as it was cut.", "Another cut of this face gives 0.7 J/m²."]}, "run_times": {"this_property": ["The learned potential PET-OMat, first guess at the structure, which DFT may not use (18 atoms): 9 s on 4 vCPUs (AMD EPYC).", "The learned potential PET-OMat, screening and relaxations of candidate slabs, 3 runs (at most 128 atoms): from 3.0 min (1 face) to 11 min (12 faces) on 16 vCPUs, summing to 17 min.", "r²SCAN relaxation in a fixed cell, 8 runs (cell with vacuum): from 26 s (36 atoms, 12 k-points, 6 steps) to 69 s (54 atoms, 8 k-points, 13 steps) on 16 vCPUs (AMD EPYC), summing to 5.7 min.", "r²SCAN single point, 7 runs (cell with vacuum): from 15 s (54 atoms, 6 k-points) to 30 s (72 atoms, 8 k-points) on 16 vCPUs (AMD EPYC), summing to 2.5 min.", "r²SCAN single point, 8 runs: from 11 s (18 atoms, 48 k-points) to 45 s (36 atoms, 12 k-points, cell with vacuum) on 4 vCPUs (AMD EPYC), summing to 3.5 min.", "r²SCAN single point with band energies, 4 runs (cell with vacuum): from 39 s (54 atoms, 12 k-points, bands at 22 k-points) to 74 s (54 atoms, 12 k-points, bands at 29 k-points) on 16 vCPUs (AMD EPYC), summing to 3.7 min.", "r²SCAN single point with band energies, 2 runs (18 atoms, bands at 1 k-point): 10 s (24 k-points) and 11 s (36 k-points) on 4 vCPUs (AMD EPYC).", "HSE06 single point with band energies (18 atoms, 24 k-points, bands at 5 k-points): 16 s on 16 vCPUs (AMD EPYC).", "HSE06 single point, 4 runs (6 k-points, cell with vacuum): from 48 s (36 atoms) to 99 s (54 atoms) on 16 vCPUs (AMD EPYC), summing to 4.2 min.", "Together these used 9.3 vCPU-hours.", "These runs were for 4 cuts of its faces together."]}}